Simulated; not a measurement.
{"formula": "Eu2Mg(BO3)2", "space_group": "C2/m", "property": "Mössbauer parameters", "of": {"nucleus": "151Eu"}, "method": {"name": "r²SCAN", "program": "dft", "known_error": "In our tests its isomer shifts missed 26 measured ones by 1.3 mm/s on average, of a range of 14."}, "notes": ["The parameters are for atoms at rest. Velocities are for the γ ray of 21.54 keV. The coupling is eQVzz, for the ground level's tabulated quadrupole moment Q of +903 mb (Stone, IAEA, INDC(NDS)-0833, 2021).", "The isomer shift is against EuF₃, from the density at the nucleus by a straight line that is fitted to the measured shifts of 26 sites. It spreads the shifts of Eu(II) about half as widely again as they are measured. For Eu(III) it has held only in oxides and a fluoride. Beside Cl and Br, r²SCAN left that ion partly divalent, and its shift 4 mm/s too low. We haven't compared this nucleus's calculated couplings with measured ones.", "Spin–orbit coupling is left out, which can move the gradients at and beside Eu. In our tests it moved some heavy elements' by next to nothing, and Bi's in Bi₂Se₃ by over half.", "The gradients are those of the magnetic state, whose order, uneven filling of the orbitals or slight distortion can give a site a gradient or an asymmetry that the structure's symmetry forbids.", "The remaining notes are on the crystal's structure and ground state.", "r²SCAN can make the volume of a compound of divalent Eu 5% too small.", "r²SCAN puts europium's filled 4f states too high, so the real gap may be much wider than r²SCAN's.", "r²SCAN can choose the wrong magnetic order, or give one to a crystal that really has none."], "caution": "The crystal's structure or ground state is in some doubt; see the notes after the results.", "values": {"sites": {"Eu": {"isomer_shift_mm_per_s": -13.6, "quadrupole_coupling_mm_per_s": 14.75, "Vzz_1e21_V_per_m2": 11.7, "asymmetry": 0.04, "Vzz_axis": "at 80° to its shortest bond (to O)"}}}, "structure": {"cell": {"a": 9.037, "b": 5.139, "c": 6.088, "beta": 118.91}, "sites": [["Eu", "4i", 0.2082, 0, 0.6798], ["Mg", "2a", 0, 0, 0], ["B", "4i", 0.4368, 0, 0.2342], ["O", "4i", 0.2676, 0, 0.1612], ["O", "8j", 0.0243, 0.2686, 0.2689]], "relaxed_in": "r²SCAN", "starting_structure": "a calculated one, made by putting other elements into a structure from the Materials Project or the Crystallography Open Database and relaxing it with the learned potential PET-OMat"}, "ground_state": {"method": "r²SCAN", "program": "dft", "energy_above_hull_meV_per_atom": 0, "magnetic_order": "ferromagnetic"}, "notes_on_the_results": {"notes": ["No hyperfine field is given, since in our tests at Eu and Gd its contact part was 3 to 8 times the whole measured field.", "The remaining notes are on the crystal's structure and ground state.", "Learned potentials relaxed some other structures of this formula and put them higher, and DFT didn't calculate them, so one may still be lower.", "Going by its formulas, the lowest mixture of competing phases holds more trivalent Eu than the crystal does. r²SCAN binds that ion too weakly, and so puts the crystal too low against that mixture."]}, "run_times": {"this_property": ["r²SCAN single point with electric field gradients (11 atoms, 360 k-points, spin-polarised): 36 s on 16 vCPUs (Intel Xeon)."]}}